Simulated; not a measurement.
{"step": "SiN(CH3)2* → N(CH3)2* + Si*", "face": "NiSi₂(111)", "about": "Part of a network of reactions for the thermal atomic layer deposition of NiSi2 on itself. The slab was cut from the crystal at rev-vdW-DF2's lattice (a = 5.437 Å), and is 10.9 Å thick, with its lowest 50% of atoms held and Si outermost. In rev-vdW-DF2 it had the lowest surface energy of 18 endings of 9 low-index faces that aren't polar, each in its smallest cell, at chemical potentials midway between those of the film's equilibria with its two neighbouring solids. In rev-vdW-DF2's tests of this slab with Cl, CO and an adatom, a finer k-mesh than the energies' moved an energy of adsorption by up to 0.02 eV (2.5%), a wider cell (where the site was the same) by 0.009 eV (1.1%), and more held layers by 0.01 eV (1.2%), where the percentages are of those energies' mean size.", "method": "Plane-wave PAW DFT in our DFT code. rev-vdW-DF2 made the structures and vibrations, from starts that learned potentials proposed, and r²SCAN+rVV10, optB88-vdW and RPBE are single points on those structures. optB88-vdW is close kin to rev-vdW-DF2, so their agreement shows little, and RPBE has no dispersion, so it binds large fragments too weakly. A star marks what is adsorbed. Each fragment is alone in its cell on a clean face, where a film that grows is crowded and rough. Energies are electronic, with no zero-point energy unless they say so. The slab is Ni36Si72, with its lowest 54 atoms held, in a cell of 1.15 nm² by 27.5 Å, with a dipole correction. Its k-mesh is 2×2 shifted for structures and 3×3 shifted for energies, which are extrapolated from a Gaussian smearing of 0.2 eV. Each energy had a search for lower electronic states. rev-vdW-DF2's also tested for a magnet, and the other methods have spin only where it found one. Wavenumbers are with the slab held still, so by the reduced mass the stretch of a bond to one of its atoms is too low, by up to about half where that atom is much the lighter. Reactants and products are each at their lowest found, and apart, from runs that aren't among those timed here. Atoms count as bonded within 1.22 times the sum of their covalent radii plus 0.1 Å, and hollows of different stacking aren't told apart.", "search": "The learned potential PET-MAD began 18 scans and 40 guesses with the bonds half made, and refined the lowest, which it also tried at 24 other places. Another learned potential climbed from 32 copies of the lowest tops. DFT tried 3 of the lowest paths, and a lower one may exist. Moves between sites and conformers are taken to be faster than the step. One calculator jumped between all these structures, which is the likely cause of any warning on its trajectory's energy.", "known_errors": ["Against 15 barriers of small molecules on Ru, Rh, Ir and NiAl, derived from measurements (three are those of functionals that match molecular beams, one of them RPBE), the mean absolute error was 0.41 eV (46% of the mean size) in rev-vdW-DF2, 0.50 (55%) in r²SCAN+rVV10, 0.35 (39%) in optB88-vdW and 0.16 (18%) in RPBE. On average rev-vdW-DF2 put the 7 from the gas 0.56 eV (77%) too low, the 5 splittings on the surface 0.29 eV (31%) too low and the 3 recombinations 0.28 eV (22%) too high. In rev-vdW-DF2, 29 differences between them of over 0.2 eV (0.87 on average) were 58% off, and 86% had the right sign. So rev-vdW-DF2 missed our pass mark (0.2 eV and 25%, with differences under 50% off and 85% right in sign). RPBE met it. Trends between faces are barely tested. No measured case had a halogen, a precursor or a large ligand, or was on Mo or a silicide.", "A random 162 steps were searched again on PET-MAD alone, about three times as hard and from another seed. In rev-vdW-DF2 its top was over 0.1 eV lower (about 14% of a typical barrier) in 24, and that much higher in 11. Only 10 of the lower ones were converged saddles that lead to the products, and those were at most 0.5 eV lower.", "As a test of the program alone, VASP made r²SCAN+rVV10 single points on the same structures for 1099 steps of smaller fragments without spin. Its barriers differed from our DFT code's by a mean 0.004 eV (0.6% of their mean size), and by at most 0.03."], "outcome": "The top is a saddle that was converged on DFT's forces, with a negative curvature along its mode. DFT relaxations from its two sides gave the structures before and after it. Those could stop at 0.05 eV/Å, so either may be a shelf and no true minimum.", "top_above_the_reactants_eV": {"rev-vdW-DF2": 0.62, "r²SCAN+rVV10": 0.77, "optB88-vdW": 0.57, "RPBE": 0.57, "range": "0.20 eV, 32% of their mean size (0.20 eV without RPBE)"}, "reaction_energy_eV": {"rev-vdW-DF2": -0.1, "r²SCAN+rVV10": -0.05, "optB88-vdW": -0.17, "RPBE": -0.29, "range": "0.24 eV, 157% of their mean size (0.12 eV without RPBE)", "signs": "agree"}, "rates": {"about": "By transition-state theory, at kT/h over the highest in free energy of the top and the two sides, with no tunnelling, diffusion or count of equivalent paths. Where two fragments meet, a constant is per site, and is to be multiplied by both coverages. The adsorbate's atoms vibrate harmonically on a rigid slab, with imaginary modes and those under 50 cm⁻¹ raised to that, which understates the entropy of what is loosely bound.", "°C": [200, 300, 400], "forward": {"rev-vdW-DF2_zero_point_change_to_the_top_eV": -0.03, "rev-vdW-DF2_prefactor_over_the_top_at_300_°C_per_s": "1.1e+13", "log10_rate_constant_per_s": {"rev-vdW-DF2": [6.8, 7.9, 8.7], "r²SCAN+rVV10": [5.1, 6.6, 7.6], "optB88-vdW": [7.3, 8.3, 9.1], "RPBE": [7.3, 8.3, 9.1], "range": [2.2, 1.7, 1.5], "range_without_RPBE": [2.2, 1.7, 1.5]}}, "backward": {"rev-vdW-DF2_zero_point_change_to_the_top_eV": 0.0, "rev-vdW-DF2_prefactor_over_the_top_at_300_°C_per_s": "1.3e+12", "log10_rate_constant_per_s": {"rev-vdW-DF2": [4.4, 5.8, 6.7], "r²SCAN+rVV10": [3.3, 4.8, 5.9], "optB88-vdW": [4.2, 5.6, 6.6], "RPBE": [2.9, 4.5, 5.7], "range": [1.5, 1.3, 1.0], "range_without_RPBE": [1.1, 1.0, 0.8]}}}, "in_rev-vdW-DF2": {"apart": {"SiN(CH3)2*": "N to 1 Si; Si to 1 Ni and 2 Si", "N(CH3)2*": "N to 1 Si", "Si*": "Si to 1 Ni and 3 Si"}, "along_the_path": {"before": {"eV_against_the_top_on_the_structures_mesh": -0.09, "parting_N5–Si10_Å": 2.1, "bonded": "N to 1 Si; Si to 1 Ni and 2 Si"}, "top": {"eV_against_the_top_on_the_structures_mesh": 0.0, "parting_N5–Si10_Å": 2.68, "bonded": "N to 1 Si; Si to 1 Ni and 2 Si"}, "after": {"eV_against_the_top_on_the_structures_mesh": -0.68, "parting_N5–Si10_Å": 4.55, "bonded": "N to 1 Si; Si to 1 Ni and 3 Si"}}, "at_the_top": {"bonds_to_the_slab_Å": {"N5–Si(s)": [1.83], "Si10–Si(s)": [2.48, 2.48], "Si10–Ni(s)": [2.59]}, "own_bonds_Å": {"C1–N5": 1.48, "N5–C6": 1.48}, "bader_charge_e": -0.37, "bader_charges_e": {"C1": 0.3, "N5": -1.33, "C6": 0.3, "Si10": 0.28}, "work_function_eV": {"clean": 4.74, "with_it": 4.34}, "d_band_centre_of_the_bonded_atoms_when_clean_eV": -2.67, "largest_move_of_a_slab_atom_Å": 0.23, "wavenumbers_cm-1": "127i 90 107 136 199 207 216 251 286 288 332 508 890 1011 1068 1108 1119 1201 1378 1402 1420 1430 1436 1449 2900 2902 2969 2971 3016 3019", "structure_Å": "C1 0.00 0.00 2.64; H2 -0.90 0.29 2.09; H3 -0.07 -1.07 2.91; H4 0.05 0.59 3.57; N5 1.20 0.27 1.83; C6 2.40 -0.01 2.64; H7 2.36 0.59 3.57; H8 2.45 -1.08 2.93; H9 3.31 0.25 2.09; Si10 1.20 2.94 1.65; Si(s) 1.20 -0.37 0.12; Ni(s) 1.20 3.83 -0.78; Si(s) -0.71 2.73 0.08; Si(s) 3.11 2.73 0.08"}}, "run_times": ["a search for a fragment's poses with the learned potential PET-MAD (118 atoms): 724 s on 16 vCPUs (Intel Xeon).", "a search for a step's saddles with the learned potential PET-MAD (118 atoms): 2,664 s on 16 vCPUs (Intel Xeon).", "rev-vdW-DF2 search for a saddle and its ends in our DFT code, with the learned potential PET-MAD choosing the steps (118 atoms): 733 s on 16 vCPUs (AMD EPYC).", "rev-vdW-DF2 relaxation of a slab in our DFT code (108 atoms): 33 s on 16 vCPUs (AMD EPYC).", "rev-vdW-DF2 single point on a slab in our DFT code, with a search for lower electronic states, 3 runs (108 to 118 atoms): 26 to 305 s each on 16 vCPUs (AMD EPYC).", "r²SCAN+rVV10 single point on a slab in our DFT code, with a search for lower electronic states, 2 runs (108 to 118 atoms): 128 to 224 s each on 16 vCPUs (AMD EPYC).", "optB88-vdW single point on a slab in our DFT code, with a search for lower electronic states, 2 runs (108 to 118 atoms): 47 to 81 s each on 16 vCPUs (AMD EPYC, Intel Xeon).", "RPBE single point on a slab in our DFT code, with a search for lower electronic states, 2 runs (108 to 118 atoms): 45 to 67 s each on 16 vCPUs (AMD EPYC, Intel Xeon).", "searches for saddles and their ends with a learned potential, and not DFT (118 atoms): 10 s on one shared H100.", "rev-vdW-DF2 force constants of an adsorbate by finite differences in our DFT code, 2 runs (118 atoms): 459 to 735 s each on 16 vCPUs (AMD EPYC, Intel Xeon)."]}